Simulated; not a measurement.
{"formula": "Ba3ZrNb5O12", "space_group": "P4/nmm", "property": "band gap", "method": {"name": "HSE06, without phonons or spin–orbit coupling", "program": "dft", "known_error": "In our tests HSE06 closed several narrow gaps, of up to 0.3 eV, and an optical one of 0.75 eV. A zero can also be false where the real crystal has a lower symmetry."}, "notes": ["The calculation keeps the crystal's symmetry, so it could miss a gap that needs orbitals or charges to order, or atoms to pair."], "values": {"band_gap_eV": 0.0}, "structure": {"origin_choice": 2, "cell": {"a": 5.917, "c": 16.455}, "sites": [["Ba", "2a", 0.75, 0.25, 0], ["Ba", "4f", 0.75, 0.25, 0.2542], ["Zr", "2c", 0.25, 0.25, 0.1265], ["Nb", "2c", 0.25, 0.25, 0.3792], ["Nb", "2c", 0.25, 0.25, 0.6211], ["Nb", "2c", 0.25, 0.25, 0.873], ["Nb", "4e", 0, 0, 0.5], ["O", "2b", 0.75, 0.25, 0.5], ["O", "2c", 0.25, 0.25, 0.2494], ["O", "2c", 0.25, 0.25, 0.7542], ["O", "2c", 0.25, 0.25, 0.9966], ["O", "8j", 0, 0, 0.6286], ["O", "8j", 0.0057, 0.0057, 0.876]], "relaxed_in": "r²SCAN", "starting_structure": "a calculated one from the Materials Project"}, "ground_state": {"method": "r²SCAN", "program": "dft", "energy_above_hull_meV_per_atom": 4, "band_gap_eV": 0.0, "magnetic_order": "none"}, "run_times": {"this_property": ["HSE06 single point with band energies (42 atoms, 36 k-points, bands at 6 k-points): 2.5 min on 32 vCPUs (AMD EPYC).", "HSE06 single point (42 atoms, 36 k-points): 5.2 min on 32 vCPUs (Intel Xeon).", "Together these used 4.1 vCPU-hours."]}}